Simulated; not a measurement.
{"formula": "C12H8CuN5S2", "space_group": "P-1", "property": "electric field gradients and quadrupole couplings", "method": {"name": "r²SCAN+rVV10", "program": "dft", "known_error": "In our tests on 74 crystals, 83 quadrupole couplings of various elements lay typically 10% from the measured ones, and within 25% four times in five, though small ones can be far off."}, "notes": ["The gradients are for atoms at rest. Vzz is the tensor's principal value of largest size. A coupling is the size of eQVzz/h, for the isotope's tabulated quadrupole moment Q (Stone, IAEA, INDC(NDS)-0833, 2021). A site's number counts its element's sites in the structure's order.", "Our tests had no ²H, and no ¹⁴N in a molecule. Where water or a CH₃, NH₃ or NH₄ group turns, a measured coupling is an average, and can be far smaller.", "The remaining notes are on the crystal's structure and ground state.", "r²SCAN+rVV10 puts Cu's and Ag's filled d levels too high, so such a compound's gap is typically 0.6 to 1.1 eV too narrow, and can close."], "caution": "Some of these results are doubtful; see the notes after them.", "values": {"sites": {"Cu": {"Vzz_1e21_V_per_m2": 6.92, "asymmetry": 0.56, "Vzz_axis": "at 83° to its shortest bond (to N)", "isotope": "63Cu", "quadrupole_coupling_size_MHz": 36.8, "highest_NQR_line_MHz": 19.3}, "C1": {"Vzz_1e21_V_per_m2": 2.49, "asymmetry": 0.21}, "C2": {"Vzz_1e21_V_per_m2": -1.98, "asymmetry": 0.49}, "C3": {"Vzz_1e21_V_per_m2": -2.05, "asymmetry": 0.54}, "C4": {"Vzz_1e21_V_per_m2": -2.93, "asymmetry": 0.89}, "C5": {"Vzz_1e21_V_per_m2": -2.53, "asymmetry": 0.14}, "C6": {"Vzz_1e21_V_per_m2": 3.78, "asymmetry": 0.06}, "C7": {"Vzz_1e21_V_per_m2": 2.61, "asymmetry": 0.32}, "C8": {"Vzz_1e21_V_per_m2": 2.96, "asymmetry": 0.02}, "C9": {"Vzz_1e21_V_per_m2": 3.76, "asymmetry": 0.05}, "C10": {"Vzz_1e21_V_per_m2": 2.89, "asymmetry": 0.06}, "C11": {"Vzz_1e21_V_per_m2": -2.48, "asymmetry": 0.06}, "C12": {"Vzz_1e21_V_per_m2": 3.01, "asymmetry": 0.69}, "N1": {"Vzz_1e21_V_per_m2": 2.46, "asymmetry": 0.89, "isotope": "14N", "quadrupole_coupling_size_MHz": 1.22, "highest_NQR_line_MHz": 1.18}, "N2": {"Vzz_1e21_V_per_m2": -6.37, "asymmetry": 0.09, "isotope": "14N", "quadrupole_coupling_size_MHz": 3.15, "highest_NQR_line_MHz": 2.43}, "N3": {"Vzz_1e21_V_per_m2": 2.38, "asymmetry": 0.9, "isotope": "14N", "quadrupole_coupling_size_MHz": 1.17, "highest_NQR_line_MHz": 1.15}, "N4": {"Vzz_1e21_V_per_m2": -9.51, "asymmetry": 0.18, "isotope": "14N", "quadrupole_coupling_size_MHz": 4.7, "highest_NQR_line_MHz": 3.74}, "N5": {"Vzz_1e21_V_per_m2": 7.98, "asymmetry": 0.42, "isotope": "14N", "quadrupole_coupling_size_MHz": 3.94, "highest_NQR_line_MHz": 3.38}, "H1": {"Vzz_1e21_V_per_m2": 2.86, "asymmetry": 0.07, "isotope": "2H", "quadrupole_coupling_size_MHz": 0.198, "highest_NQR_line_MHz": 0.152}, "H2": {"Vzz_1e21_V_per_m2": 2.75, "asymmetry": 0.08, "isotope": "2H", "quadrupole_coupling_size_MHz": 0.19, "highest_NQR_line_MHz": 0.146}, "H3": {"Vzz_1e21_V_per_m2": 2.78, "asymmetry": 0.03, "isotope": "2H", "quadrupole_coupling_size_MHz": 0.192, "highest_NQR_line_MHz": 0.145}, "H4": {"Vzz_1e21_V_per_m2": 2.81, "asymmetry": 0.08, "isotope": "2H", "quadrupole_coupling_size_MHz": 0.194, "highest_NQR_line_MHz": 0.15}, "H5": {"Vzz_1e21_V_per_m2": 2.86, "asymmetry": 0.05, "isotope": "2H", "quadrupole_coupling_size_MHz": 0.198, "highest_NQR_line_MHz": 0.151}, "H6": {"Vzz_1e21_V_per_m2": 2.79, "asymmetry": 0.07, "isotope": "2H", "quadrupole_coupling_size_MHz": 0.193, "highest_NQR_line_MHz": 0.148}, "H7": {"Vzz_1e21_V_per_m2": 2.88, "asymmetry": 0.04, "isotope": "2H", "quadrupole_coupling_size_MHz": 0.199, "highest_NQR_line_MHz": 0.152}, "H8": {"Vzz_1e21_V_per_m2": 2.85, "asymmetry": 0.06, "isotope": "2H", "quadrupole_coupling_size_MHz": 0.197, "highest_NQR_line_MHz": 0.151}, "S1": {"Vzz_1e21_V_per_m2": -22.3, "asymmetry": 0.91, "isotope": "33S", "quadrupole_coupling_size_MHz": 37.4, "highest_NQR_line_MHz": 21.1}, "S2": {"Vzz_1e21_V_per_m2": -25.6, "asymmetry": 0.83, "isotope": "33S", "quadrupole_coupling_size_MHz": 42.9, "highest_NQR_line_MHz": 23.8}}}, "structure": {"cell": {"a": 7.616, "b": 9.523, "c": 9.529, "alpha": 84.75, "beta": 85.14, "gamma": 68.6}, "sites": [["Cu", "2i", 0.047, 0.1754, 0.344], ["C", "2i", 0.1232, 0.8163, 0.0423], ["C", "2i", 0.1856, 0.5087, 0.6108], ["C", "2i", 0.179, 0.7094, 0.9411], ["C", "2i", 0.1955, 0.6735, 0.421], ["C", "2i", 0.2213, -0.01, 0.6883], ["C", "2i", 0.2605, 0.8626, 0.0878], ["C", "2i", 0.3081, 0.3854, 0.5406], ["C", "2i", 0.3222, 0.5581, 0.3453], ["C", "2i", 0.3778, 0.4112, 0.4059], ["C", "2i", 0.4464, 0.7968, 0.0355], ["C", "2i", 0.4739, 0.0257, 0.3254], ["C", "2i", 0.4864, 0.6865, 0.9395], ["N", "2i", 0.0924, 0.9556, 0.6717], ["N", "2i", 0.1261, 0.65, 0.5524], ["N", "2i", 0.3118, 0.0749, 0.3558], ["N", "2i", 0.3547, 0.6449, 0.8902], ["N", "2i", 0.3504, 0.0407, 0.7143], ["H", "2i", -0.0225, 0.8625, 0.0826], ["H", "2i", 0.1463, 0.7901, 0.3787], ["H", "2i", 0.2224, 0.9472, 0.1651], ["H", "2i", 0.3491, 0.2729, 0.5924], ["H", "2i", 0.3788, 0.5823, 0.2418], ["H", "2i", 0.3694, 0.3707, 0.101], ["H", "2i", 0.4786, 0.3188, 0.3499], ["H", "2i", 0.4417, 0.1717, 0.9301], ["S", "2i", 0.0089, 0.3271, 0.1312], ["S", "2i", 0.1121, 0.4675, 0.7869]], "relaxed_in": "r²SCAN+rVV10", "starting_structure": "a measured one from the Crystallography Open Database"}, "ground_state": {"method": "r²SCAN+rVV10", "program": "dft", "energy_above_hull_meV_per_atom": 280, "magnetic_order": "none"}, "notes_on_the_results": {"notes": ["By Löwdin's projections, Cu's d orbitals hold 9.69 electrons, and dxy + dx²−y² − (dxz + dyz)/2 − dz² is −0.06, with z along the axis of Vzz. These counts move charge from anions to cations, so they compare only between sites with like neighbours, and to about 0.03 electron. A positive imbalance makes Vzz more positive, but uneven p orbitals, which aren't counted, often outweigh it.", "Where the asymmetry is near 1, Vzz's sign and axis say little.", "The remaining notes are on the crystal's structure and ground state.", "Its volume ends 8% smaller and its cell's c ends 7% shorter than in the measured structure from which it began. The calculation leaves out thermal and zero-point expansion."]}, "run_times": {"this_property": ["r²SCAN+rVV10 single point with electric field gradients (56 atoms, 72 k-points): 40 s on 16 vCPUs (AMD EPYC).", "r²SCAN+rVV10 single point (56 atoms, 72 k-points): 61 s on 16 vCPUs (AMD EPYC).", "Together these used 27 vCPU-minutes."]}}